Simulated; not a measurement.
{"material": "amorphous C₆₅H₂₂Si₁₃ at 2.106 g/cm³", "nominal_atomic_percent": {"C": 65.0, "H": 22.0, "Si": 13.0}, "how_its_cells_were_made": "Learned potentials (NEPs) cooled 6 melts of about 118 atoms (starting temperature 3900 to 4000 K) at 8.8 to 35 K/ps, at the stated density. Of several coolings of each, the amorphous one of lowest energy was annealed by the learned potential PET-MAD. The amorphous ones were 5 from NEP89. VASP, in r²SCAN+rVV10 without spin, then relaxed each glass's atoms at 0 K. Springs hindered gas molecules from forming while it was hot. The density is an input. So fast a quench leaves far more dangling bonds than a real film has, and the composition may really crystallise or unmix.", "remarks": ["Some of these results are doubtful; see the notes after them."], "cell": "Number 5 of 5. One cell's values scatter about the glass's.", "atoms_in_the_cell": {"C": 77, "H": 26, "Si": 15}, "structure": {"method": "A learned potential's quench, last relaxed in r²SCAN+rVV10 by our DFT code.", "cubic_cell_side_angstrom": 10.266, "positions_angstrom": {"C": [[1.09, 9.26, 2.18], [8.97, 5.73, 2.92], [8.14, 2.24, 0.58], [3.5, 6.01, 1.41], [2.36, 0.25, 3.91], [2.4, 9.97, 2.51], [8.77, 1.71, 4.96], [9.2, 6.96, 2.31], [1.66, 6.74, 6.82], [1.76, 5.24, 7.01], [7.73, 1.09, 7.54], [0.27, 5.8, 0.62], [4.11, 6.95, 3.8], [2.54, 1.99, 6.7], [5.91, 2.79, 7.25], [0.23, 8.75, 7.12], [3.14, 7.07, 0.34], [7.71, 9.59, 9.4], [6.89, 1.78, 2.82], [1.98, 8.65, 5.44], [9.45, 2.22, 3.81], [6.53, 2.35, 4.21], [0.34, 4.59, 1.51], [9.45, 0.82, 5.82], [4.0, 7.18, 9.5], [2.86, 9.37, 4.67], [2.96, 6.48, 4.68], [5.08, 6.2, 9.46], [7.51, 5.82, 9.58], [8.8, 3.32, 3.0], [3.93, 0.24, 6.86], [1.02, 8.02, 1.34], [5.91, 1.13, 0.62], [0.87, 9.32, 6.01], [7.19, 9.15, 4.52], [8.15, 8.02, 2.56], [7.03, 1.43, 10.19], [9.59, 4.54, 2.57], [4.51, 9.35, 6.45], [7.41, 2.06, 5.28], [2.09, 7.99, 0.37], [3.55, 1.35, 6.0], [8.5, 8.82, 3.84], [0.54, 5.71, 9.55], [7.05, 1.99, 6.7], [0.65, 7.44, 7.54], [7.75, 4.65, 0.01], [4.86, 8.33, 7.42], [2.09, 9.09, 9.78], [4.95, 7.94, 4.35], [7.1, 0.62, 8.86], [3.56, 0.02, 1.88], [5.85, 6.84, 2.01], [6.76, 7.48, 2.88], [0.45, 1.75, 3.51], [2.3, 7.33, 5.74], [0.41, 0.26, 5.42], [4.54, 0.84, 2.59], [3.99, 8.27, 8.6], [2.27, 1.34, 7.96], [7.24, 8.78, 0.28], [10.16, 6.51, 8.41], [0.05, 7.06, 1.4], [6.27, 8.09, 4.01], [8.43, 3.46, 9.95], [9.45, 9.55, 7.7], [4.47, 6.59, 2.46], [8.91, 9.16, 8.95], [1.05, 0.77, 4.29], [8.88, 0.38, 7.04], [5.97, 7.55, 7.19], [4.35, 9.13, 4.98], [7.7, 2.77, 1.98], [8.01, 8.94, 1.38], [5.71, 1.28, 2.02], [3.13, 0.25, 8.05], [3.07, 9.32, 8.84]], "H": [[9.18, 6.84, 8.73], [6.04, 0.44, 8.62], [8.14, 3.77, 3.75], [5.0, 2.19, 7.31], [7.28, 9.2, 5.61], [6.51, 7.73, 6.28], [1.93, 2.8, 6.32], [9.42, 8.41, 9.52], [1.31, 9.84, 9.91], [3.8, 9.91, 0.9], [0.61, 9.03, 3.14], [7.53, 0.9, 2.96], [6.16, 3.03, 8.29], [9.05, 1.62, 0.66], [9.38, 5.43, 5.84], [2.12, 6.17, 4.03], [0.28, 3.68, 0.92], [0.45, 10.04, 1.73], [0.97, 2.12, 2.64], [6.8, 10.12, 4.22], [8.15, 5.68, 3.64], [9.12, 8.2, 4.5], [5.12, 0.62, 0.07], [4.9, 9.95, 4.5], [8.72, 9.77, 1.37], [9.07, 9.71, 3.59]], "Si": [[3.19, 4.85, 5.76], [6.44, 7.04, 0.23], [9.67, 3.31, 8.62], [5.64, 4.0, 4.01], [5.49, 4.46, 6.39], [1.8, 4.55, 8.84], [2.98, 3.2, 0.06], [6.29, 5.98, 8.08], [3.73, 1.54, 4.15], [3.27, 3.69, 3.78], [6.62, 4.32, 1.65], [1.18, 1.97, 9.32], [4.66, 4.79, 0.37], [2.32, 4.58, 1.83], [10.08, 5.06, 7.11]]}}, "density": {"method": "It's an input.", "g_per_cm3": 2.11}, "pressure": {"method": "The static pressure at that density, in r²SCAN+rVV10 by our DFT code.", "known_error": "It was within 1.5 GPa of VASP's in 19 films. It depends on the quench, and isn't a prediction of a deposited film's stress.", "gpa": 1.7}, "thermal_conductivity": {"method": "Calculated by the harmonic theory of Allen and Feldman, in r²SCAN+rVV10 without spin, by our plane-wave PAW DFT code. That relaxed the cell's atoms again at its volume, to 0.003 eV/Å, and found its force constants by perturbation theory, at 500 eV and the k-point (¼, ¼, ¼). They were interpolated to 4×4×4 wavevectors. The long-ranged forces of the Born charges are left out in this cell, where the filled and empty levels at that k-point, which may be a defect's, lie within 0.5 eV, and the levels there are smeared by 0.05 eV. A mode's diffusivity sums its couplings to the others by the heat flux, and we gave that sum's delta function a Gaussian's standard deviation of 2.3 meV, which is four spacings of the lower half of the modes. The modes have Bose–Einstein statistics, and the structure is frozen at every temperature. Anharmonicity, the long free paths of sound waves, any electrons' heat and a film's interfaces are left out.", "known_error": "It failed its check, and can read far too low. For 17 films of silicon nitride, silicon and carbon at room temperature, it gave a median 0.7 of the measured value, and 0.4 to 1.0 for eight in ten. It told them apart no better than one constant does. Hydrogenated silicon came out at a third of the measured value, and a bulk diamond-like carbon at under a tenth. Three carbon films read 0.8 to 1.5 at room temperature, and 0.4 to 0.9 at 100 K.", "at_300_k_w_per_m_k": 0.969, "along_x_y_and_z_at_300_k_w_per_m_k": [0.908, 0.847, 1.15], "by_temperature_w_per_m_k": {"100 K": 0.359, "150 K": 0.561, "200 K": 0.728, "250 K": 0.862, "300 K": 0.969, "400 K": 1.12, "500 K": 1.22, "600 K": 1.28}}, "notes_on_the_results": {"remarks": ["1 of the 6 melts ended with crystallites or stacked layers, and is left out."]}, "run_times": ["r²SCAN+rVV10 relaxation, perturbation theory and Allen–Feldman sums in our DFT code (118 atoms): 564 s on 16 vCPUs (AMD EPYC)."]}